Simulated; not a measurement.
{"formula": "MgAl2Se4", "space_group": "R-3m", "property": "large polarons", "method": {"name": "r²SCAN+rVV10, by Fröhlich's model and Feynman's solution of it, from the band masses, the Born charges and the vibrations at Γ, with the response to a field in r²SCAN", "program": "dft", "known_error": "In our tests on six simple semiconductors and halides, the electrons' coupling lay within 20% of the value that follows from measurements in five (listed by Devreese, arXiv:cond-mat/0004497) and was half of it in CuCl (whose measured phonon we took from memory), and holes, edges of d or f bands and compounds of Pb, Bi or Po weren't tested."}, "notes": ["Spin–orbit coupling is left out. Where an edge is made of the levels of Se, other than s levels, it can change that carrier's mass severalfold, and the other values change with the mass.", "Masses are in electron masses, at the polar phonons' energy from each band edge, and α is the Fröhlich coupling. The model leaves out short-range forces, which can trap a carrier whatever its α.", "The remaining notes are on the crystal's structure and ground state.", "The gap in r²SCAN+rVV10 is typically 20 to 30% too narrow, by our tests."], "caution": "The crystal's structure or ground state is in some doubt; see the notes after the results.", "structure": {"cell": {"a": 3.875, "c": 38.693}, "sites": [["Mg", "3a", 0, 0, 0], ["Al", "6c", 0, 0, 0.2372], ["Se", "6c", 0, 0, 0.1234], ["Se", "6c", 0, 0, 0.2962]], "relaxed_in": "r²SCAN+rVV10", "starting_structure": "a calculated one from the Materials Project"}, "values": {"electron_frohlich_coupling": 0.571, "electron_polaron_binding_meV": 23, "electron_polaron_mass_m_e": 0.23, "hole_frohlich_coupling": null, "hole_polaron_binding_meV": null, "hole_polaron_mass_m_e": null, "mean_longitudinal_polar_phonon_meV": 40}, "ground_state": {"method": "r²SCAN+rVV10", "program": "dft", "energy_above_hull_meV_per_atom": 23, "magnetic_order": "none"}, "notes_on_the_results": {"notes": ["ε∞ is 5.24 and ε₀ is 8.16, and 1/ε∞ − 1/ε₀, as a mean over directions, is 0.0669. The longitudinal polar modes that screen most lie between 37 and 58 meV.", "Electrons, at Γ: the conductivity mass is 0.20, and α uses ⟨√m⟩² = 0.21. Summed over the polar modes, α is 0.57, and with a mean phonon of 40 meV the length √(ħ/2mω) is 21.5 Å. The polaron is bound by 22.9 meV, and its mass is 0.23.", "Holes, at Γ: their bands are flat in some direction, so they have no mass, and the model doesn't apply.", "The remaining notes are on the crystal's structure and ground state.", "The crystal lies 23 meV per atom above another structure of this formula, one built by analogy with a form of ZnAl₂Se₄, in space group I-4."]}, "run_times": {"this_property": ["r²SCAN+rVV10 finite-difference Γ-point phonons with their ground state (7 atoms, 98 k-points): 21 s on 16 vCPUs (AMD EPYC).", "r²SCAN DFPT permittivity and Born charges with their ground state (7 atoms, 98 k-points, 392-point k-mesh for the density and further k-points of its own for the field's response): 73 s on 4 vCPUs (AMD EPYC).", "r²SCAN+rVV10 single point with band energies (7 atoms, 64 k-points, bands at 56 k-points): 9 s on 4 vCPUs (AMD EPYC).", "Together these used 11 vCPU-minutes."]}}